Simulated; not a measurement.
{"formula": "Ta3Ni4", "space_group": "I4/mmm", "property": "plasma frequency and Fermi velocity", "method": {"name": "r²SCAN", "program": "The DFT code and BoltzTraP2 26.3.1", "known_error": "In our tests on 28 metals, its plasma frequencies missed the measured ones by 13% in the median and were mostly too high, most of all in the magnets Fe and FeSn, at 1.7 and 2.6 times the measured."}, "notes": ["BoltzTraP2 interpolated the bands from 218 irreducible k-points. The sums over the Fermi surface are at 300 K, without spin–orbit coupling. The plasma frequency is Drude's, unscreened. All electrons are taken to have one mean free path λ, which isn't calculated. Correlations that make electrons heavier are left out."], "values": {"plasma_frequency_eV": 4.04, "rms_fermi_velocity_1e5_m_per_s": 4.25, "resistivity_times_mean_free_path_1e-16_ohm_m2": 13.2, "lowest_plasma_frequency_eV": 2.63, "highest_plasma_frequency_eV": 4.58, "resistivity_times_mean_free_path_along_best_axis_1e-16_ohm_m2": 10.5, "resistivity_times_mean_free_path_along_worst_axis_1e-16_ohm_m2": 27.2}, "structure": {"cell": {"a": 3.142, "c": 19.391}, "sites": [["Ta", "2a", 0, 0, 0], ["Ta", "4e", 0, 0, 0.2976], ["Ni", "4e", 0, 0, 0.1355], ["Ni", "4e", 0, 0, 0.4329]], "relaxed_in": "r²SCAN", "starting_structure": "a calculated one from the Alexandria database"}, "ground_state": {"method": "r²SCAN", "program": "dft", "energy_above_hull_meV_per_atom": 30, "magnetic_order": "none"}, "notes_on_the_results": {"notes": ["The plasma frequency is 4.58 eV in the ab plane and 2.63 along c, with a root mean square of 4.04.", "The resistivity times λ is 10.5 × 10⁻¹⁶ Ω m² in the ab plane and 27.2 along c, with a harmonic mean of 13.2."]}, "run_times": {"this_property": ["r²SCAN single point with band energies, 2 runs (7 atoms, 484 k-points): 8 s (bands at 108 k-points) and 17 s (bands at 218 k-points) on 4 vCPUs (AMD EPYC).", "r²SCAN single point with band energies (7 atoms, 484 k-points, bands at 320 k-points): 12 s on 16 vCPUs (AMD EPYC).", "BoltzTraP2, band interpolation and Boltzmann transport, 2 runs (7 atoms, 4 bands): 3 s (108 irreducible k-points) and 4 s (218 irreducible k-points) on 4 vCPUs (AMD EPYC).", "Together these used 5.3 vCPU-minutes."]}}